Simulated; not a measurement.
{"formula": "Pd4Te3Br4", "space_group": "P-1", "property": "orbital make-up of the electronic states", "method": {"name": "r²SCAN+rVV10, with Löwdin's projections of the states", "program": "our DFT code", "known_error": "In our tests on 61 crystals, our DFT code and VASP agreed within 0.05 eV on a centre and 1 point on a share nine times in ten, but another choice of orbitals often changes a share by 10 to 60% of itself, and typically moves a centre by 0.1 eV, or by 0.3 for an early metal's d and 0.7 for a metal's p."}, "notes": ["Our DFT code projects the states on free atoms' orbitals, made orthogonal by Löwdin's method, and our own script averages over energy, so counts and shares are approximate.", "A shell's centre is the mean energy of the middle 80% of its filled states, over all its element's atoms, and its marks are the means around their 10% and 90% points. Its count includes its share of the bonds, so a formally empty shell has one too.", "Energies are from the valence-band top, and states are counted down to −12 eV, or −17 for Te 5s, Te 5p and Br 4p. A shell may have gaps between its marks, so its centre is a mean and needn't be a level. Weight in a distant band can pull a mark far out, and the centre too.", "The shares of the highest filled and the lowest empty state are means over any states that are degenerate with them. Those within 0.3 eV can differ, since a flatter band nearby can outweigh that state.", "The rest of the states lies in shells that aren't named, such as most elements' outer s, or in no orbital, as between the atoms. Most metals' empty p shells aren't projected on, so their neighbours' counts and shares take in part of that weight.", "These states are calculated without spin–orbit coupling, which would split Br 4p and Te 5p."], "caution": "The crystal's structure or ground state is in some doubt; see the notes after the results.", "values": {"filled_shells": {"Pd 4d": {"electrons_per_atom": 9.1, "centre_eV": -2.49, "lower_mark_eV": -4.7, "upper_mark_eV": -0.7}, "Te 5s": {"electrons_per_atom": 1.8, "centre_eV": -11.39, "lower_mark_eV": -12.5, "upper_mark_eV": -6.9}, "Te 5p": {"electrons_per_atom": 3.8, "centre_eV": -3.13, "lower_mark_eV": -5.1, "upper_mark_eV": -0.6}, "Br 4p": {"electrons_per_atom": 5.4, "centre_eV": -2.74, "lower_mark_eV": -4.8, "upper_mark_eV": -0.8}}, "shares_within_0.3_eV_of_the_valence_band_top_percent": {"Pd 4d": 52, "Te 5p": 22, "Br 4p": 18, "Te 5s": 1, "the rest": 6}, "shares_within_0.3_eV_of_the_conduction_band_bottom_percent": {"Te 5p": 55, "Pd 4d": 27, "Br 4p": 11, "Te 5s": 1, "the rest": 6}, "shares_of_the_highest_filled_state_percent": {"Pd 4d": 48, "Te 5p": 32, "Br 4p": 13, "the rest": 7}, "shares_of_the_lowest_empty_state_percent": {"Te 5p": 51, "Pd 4d": 30, "Br 4p": 11, "Te 5s": 1, "the rest": 7}}, "structure": {"cell": {"a": 8.488, "b": 8.473, "c": 8.669, "alpha": 73.03, "beta": 82.74, "gamma": 88.79}, "sites": [["Pd", "2i", 0.0151, 0.0804, 0.2014], ["Pd", "2i", 0.059, 0.2884, 0.4969], ["Pd", "2i", 0.2829, 0.9184, 0.5111], ["Pd", "2i", 0.4257, 0.3139, 0.1636], ["Te", "2i", 0.1187, 0.3628, 0.1909], ["Te", "2i", 0.3085, 0.0205, 0.2026], ["Te", "2i", 0.352, 0.218, 0.4783], ["Br", "2i", 0.0452, 0.2108, 0.8046], ["Br", "2i", 0.2291, 0.627, 0.5102], ["Br", "2i", 0.2782, 0.832, 0.823], ["Br", "2i", 0.4734, 0.3926, 0.8495]], "relaxed_in": "r²SCAN+rVV10", "starting_structure": "a calculated one from the Materials Project"}, "ground_state": {"method": "r²SCAN+rVV10", "program": "our DFT code", "energy_above_hull_meV_per_atom": 0, "magnetic_order": "none"}, "notes_on_the_results": {"notes": ["The remaining notes are on the crystal's structure and ground state.", "In our tests on compounds of Rh, Ir, Pd, Pt or Au with oxygen or a halogen, so narrow a gap in r²SCAN+rVV10 was typically 45 to 65% narrower than HSE06's, which may itself be too wide."]}, "run_times": {"this_property": ["Our DFT code, r²SCAN+rVV10 single point with density of states (22 atoms, 4×4×4 k-mesh, 7×7×7 k-mesh for the density of states): 2.3 min on 16 vCPUs (AMD EPYC)."]}}